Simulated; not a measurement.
{"formula": "K2BaNpS4", "space_group": "P2/m", "property": "band gap", "method": {"name": "HSE06, without phonons or spin–orbit coupling", "program": "dft", "known_error": "We have no test on such magnets, and in our tests on four magnetic dioxides of actinides HSE06 missed the measured gap by 0.3 eV on average."}, "notes": ["The least direct gap is taken within one spin.", "Spin–orbit coupling, which is left out, splits a partly filled f shell, and may change this gap markedly.", "Coordinates of k are in the reciprocal axes of the conventional cell.", "The remaining notes are on the crystal's structure and ground state.", "A partly filled 5f shell has several states in r²SCAN, and a calculation can end in one that is up to 0.1 eV per atom above the lowest, with another gap and another ranking of the magnetic orders.", "The ground state's moments on neptunium are the spins alone, without the orbital moments that spin–orbit coupling brings. The real moments on neptunium, and their order, may be quite different, or they may vanish.", "r²SCAN puts the filled 5f levels of neptunium too high and the empty ones too low, so the real gap may be much wider than r²SCAN's.", "r²SCAN+rVV10 can choose the wrong magnetic order, or give one to a crystal that really has none."], "caution": "Some of these results are doubtful; see the notes after them.", "values": {"band_gap_eV": 2.2, "gap_type": "indirect", "valence_top_at": "Γ", "conduction_bottom_at": "zone-boundary point k = (0, 0.5, 0.5)", "least_direct_gap_eV": 2.5, "least_direct_gap_at": "zone-boundary point k = (0, 0.5, 0)", "band_gap_with_spin_orbit_eV": null}, "structure": {"cell": {"a": 7.623, "b": 4.238, "c": 7.6, "beta": 108.77}, "sites": [["K", "1a", 0, 0, 0], ["K", "1e", 0.5, 0.5, 0], ["Ba", "1f", 0, 0.5, 0.5], ["Np", "1g", 0.5, 0, 0.5], ["S", "2m", 0.2806, 0, 0.7118], ["S", "2n", 0.291, 0.5, 0.2946]], "relaxed_in": "r²SCAN+rVV10", "starting_structure": "a calculated one from the Alexandria database"}, "ground_state": {"method": "r²SCAN+rVV10", "program": "dft", "energy_above_hull_meV_per_atom": 55, "band_gap_eV": 0.9, "band_gap_with_spin_orbit_eV": 0.96, "magnetic_order": "ferromagnetic", "kind_of_order_is_decided_in_this_method": false}, "notes_on_the_results": {"notes": ["Both edges belong to the majority spin.", "HSE06's state is the lower of two that were found with the d or f orbitals filled differently, by 14 meV per atom.", "HSE06 with spin–orbit coupling isn't set up here for magnets. The change that the coupling makes in r²SCAN+rVV10 would leave a gap of 2.26 eV, but what it does to this partly filled shell there needn't hold in HSE06.", "The remaining notes are on the crystal's structure and ground state.", "The magnetic order is undecided, since the lowest states are too close to rank with confidence."]}, "run_times": {"this_property": ["HSE06 single point with band energies, 2 runs (8 atoms, 45 k-points, bands at 9 k-points, spin-polarised): 3.9 to 4.5 min each on 16 vCPUs (Intel Xeon).", "PBEsol+U single point, 2 runs (8 atoms, 12 k-points, spin-polarised): 7 to 11 s each on 4 vCPUs (Intel Xeon).", "PBEsol+U search for the lowest filling of the orbitals (8 atoms, 12 k-points, spin-polarised, light settings): 43 s on 4 vCPUs (Intel Xeon).", "Together these used 2.3 vCPU-hours."]}}